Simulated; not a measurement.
{"formula": "C9H13NO3S2", "space_group": "Pmn2_1", "property": "Bader charges", "method": {"name": "r²SCAN+rVV10, with Bader's analysis of the density", "program": "our DFT code", "known_error": "In our tests on over 100 crystals, our DFT code's and VASP's mean charges of an element differed by 0.01 e in the median, and by about 0.3 e at most, in perchlorates, where our DFT code's match a calculation with all the electrons."}, "notes": ["Sites are numbered by element in the order of the structure's list, and are given only where an element's atoms differ by 0.05 e or more.", "A Bader charge is not an oxidation state: in a salt it's usually smaller, and in an alloy it also counts how the atoms share the space.", "Our own script averages the atoms' charges, and gives any maximum of the density on a bond between two like atoms of a non-metal or metalloid to those atoms.", "The remaining notes are on the crystal's structure and ground state.", "In a crystal of molecules, the gap in r²SCAN+rVV10 was typically 35 to 45% narrower than by G₀W₀ in our tests."], "structure": {"cell": {"a": 8.968, "b": 5.531, "c": 10.349}, "sites": [["C", "2a", 0, 0.0573, 0], ["C", "2a", 0, 0.3438, 0.2202], ["C", "2a", 0, 0.7562, 0.3026], ["C", "4b", 0.134, 0.1328, 0.0547], ["C", "4b", 0.1349, 0.2769, 0.1646], ["C", "4b", 0.1347, 0.4453, 0.4222], ["H", "2a", 0, 0.8601, 0.392], ["H", "4b", 0.1006, 0.7909, 0.247], ["H", "4b", 0.1185, 0.5432, 0.5121], ["H", "4b", 0.1405, 0.2525, 0.4415], ["H", "4b", 0.2341, 0.5095, 0.3731], ["H", "4b", 0.2408, 0.33, 0.2058], ["H", "4b", 0.2394, 0.0749, 0.0144], ["O", "2a", 0, 0.9449, 0.602], ["O", "4b", 0.136, 0.2518, 0.7255], ["N", "2a", 0, 0.4936, 0.3401], ["S", "2a", 0, 0.1103, 0.7125], ["S", "2a", 0, 0.8545, 0.8677]], "relaxed_in": "r²SCAN+rVV10", "starting_structure": "a measured one from the Crystallography Open Database"}, "values": {"mean_charges_e": {"C": 0.07, "H": 0.1, "O": -1.39, "N": -1.05, "S": 1.66}, "charges_of_unlike_sites_e": {"C1": -0.14, "C2": 0.17, "C3": 0.19, "C4": 0.01, "C5": -0.01, "C6": 0.22, "S1": 3.36, "S2": -0.05}, "mean_basin_volumes_Å3": {"C": 10.0, "H": 5.4, "O": 17.8, "N": 7.4, "S": 16.6}}, "ground_state": {"method": "r²SCAN+rVV10", "program": "our DFT code", "energy_above_hull_meV_per_atom": 193, "magnetic_order": "none"}, "run_times": {"this_property": ["Our DFT code, r²SCAN+rVV10 single point with Bader charges (56 atoms, 90 k-points): 39 s on 16 vCPUs (AMD EPYC)."]}}